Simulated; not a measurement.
{"series": "on α-cristobalite SiO₂(101) with 4.9 single silanols per nm²: first SiHL₃ binds at O–H and loses L as HL; and in this step H₂ replaces the grafted group's L with H, releasing HL", "what_changes": "the ligand L", "about": "These values are gathered from the members' own records, and the series may have further members that aren't given here. A pair of members is compared in the methods that have both. The methods disagree on it if two put it in opposite orders, each by more than any stated margin, and it's otherwise too close to tell if one is within that margin. Signs are counted likewise. A percentage is null where the mean size is within the margin. Agreement between methods doesn't show that they're right.", "quantities": [{"quantity": "the barrier from the lowest earlier minimum on the surface to the saddle, in eV", "methods_and_checks": ["Plane-wave PAW DFT on slabs in VASP 6.6.1, with no zero-point terms. A learned potential proposed the structures, r²SCAN+rVV10 converged them, and any other method is a single point on those. This sort of step missed our check against measurements. Against 4 measured apparent activation energies, of silanes with silica's OH and of water with Al–CH₃, with zero-point terms added, r²SCAN+rVV10 was off by 0.27 eV on average (31% of their mean size), and too low in 2. On the same structures the error was 0.26 eV (30%) in HSE06-D3(BJ), 0.28 eV (33%) in rev-vdW-DF2, 0.48 eV (56%) in RPBE. Of 5 differences over 0.3 eV between those cases, r²SCAN+rVV10 had the right sign in 3, and was off by 0.45 eV (55%) on average. One reference was measured in supercritical CO₂, and one is our slope through two measured rates. No barrier of a metal precursor, or on a nitride, was checked. As a rough test of energies, one molecule's ligand exchanges in r²SCAN+rVV10 released this share of a whole cycle's measured heat, which includes the film's condensation: 72% for Al₂O₃. These checks, and any counts of repeated searches, are from calculations in our DFT code, another code. On our DFT code's structures for 81 cases, VASP's barriers and energies differed from that code's by a mean 0.016 eV in r²SCAN+rVV10 (1.4% of their mean size), by 0.009 eV or less in HSE06-D3(BJ) and RPBE (under 1%), and by 0.031 eV in rev-vdW-DF2 (3%). In the 38 quickest of 64 cases that were repeated whole, r²SCAN+rVV10's values differed by a median 0.013 eV (1%). But three of those searches ended with another path or site, and had values up to fourfold, or 1.5 eV, apart. RPBE has no dispersion term, so can put a state that dispersion binds, as it does a large adsorbed molecule, far too high. The methods' agreement is therefore also counted without it. A value “on a cluster” is a hybrid's on the slab, corrected to the named method on a cluster that is cut from it, and so isn't independent of that hybrid's."], "members": [{"member": "Cl", "r²SCAN+rVV10": 2.03, "CCSD(T) on a cluster": 2.31, "HSE06-D3(BJ)": 2.05, "rev-vdW-DF2": 2.0, "RPBE": 2.14, "ωB97M-V on a cluster": 2.19}, {"member": "NMe₂", "r²SCAN+rVV10": 1.49, "CCSD(T) on a cluster": 1.64, "HSE06-D3(BJ)": 1.5, "rev-vdW-DF2": 1.54, "RPBE": 1.65, "ωB97M-V on a cluster": 1.53}], "agreement": {"margin": 0.03, "all methods but CCSD(T) on a cluster and RPBE and ωB97M-V on a cluster": {"on_each_member's_sign": {"agree": 2, "disagree": 0}, "on_each_pair's_order": {"agree": 1, "disagree": 0}}, "all methods": {"on_each_member's_sign": {"agree": 2, "disagree": 0}, "on_each_pair's_order": {"agree": 1, "disagree": 0}}, "HSE06-D3(BJ) against r²SCAN+rVV10": {"on_each_member's_sign": {"agree": 2, "disagree": 0}, "on_each_pair's_order": {"agree": 1, "disagree": 0}, "mean_difference": 0.015, "mean_absolute_difference_as_percent_of_the_mean_size": 0.9, "mean_absolute_difference_in_changes_between_members_as_percent_of_their_mean_size": 1.9}, "rev-vdW-DF2 against r²SCAN+rVV10": {"on_each_member's_sign": {"agree": 2, "disagree": 0}, "on_each_pair's_order": {"agree": 1, "disagree": 0}, "mean_difference": 0.01, "mean_absolute_difference_as_percent_of_the_mean_size": 2.3, "mean_absolute_difference_in_changes_between_members_as_percent_of_their_mean_size": 14.8}, "CCSD(T) on a cluster against r²SCAN+rVV10": {"on_each_member's_sign": {"agree": 2, "disagree": 0}, "on_each_pair's_order": {"agree": 1, "disagree": 0}, "mean_difference": 0.215, "mean_absolute_difference_as_percent_of_the_mean_size": 12.2, "mean_absolute_difference_in_changes_between_members_as_percent_of_their_mean_size": 24.1}, "RPBE against r²SCAN+rVV10": {"on_each_member's_sign": {"agree": 2, "disagree": 0}, "on_each_pair's_order": {"agree": 1, "disagree": 0}, "mean_difference": 0.135, "mean_absolute_difference_as_percent_of_the_mean_size": 7.7, "mean_absolute_difference_in_changes_between_members_as_percent_of_their_mean_size": 9.3}, "ωB97M-V on a cluster against r²SCAN+rVV10": {"on_each_member's_sign": {"agree": 2, "disagree": 0}, "on_each_pair's_order": {"agree": 1, "disagree": 0}, "mean_difference": 0.1, "mean_absolute_difference_as_percent_of_the_mean_size": 5.7, "mean_absolute_difference_in_changes_between_members_as_percent_of_their_mean_size": 22.2}}}, {"quantity": "the largest rise on the whole way from the reactants to the products, any desorption included, in eV", "methods_and_checks": ["Plane-wave PAW DFT on slabs in VASP 6.6.1, with no zero-point terms. A learned potential proposed the structures, r²SCAN+rVV10 converged them, and any other method is a single point on those. This sort of step missed our check against measurements. Against 4 measured apparent activation energies, of silanes with silica's OH and of water with Al–CH₃, with zero-point terms added, r²SCAN+rVV10 was off by 0.27 eV on average (31% of their mean size), and too low in 2. On the same structures the error was 0.26 eV (30%) in HSE06-D3(BJ), 0.28 eV (33%) in rev-vdW-DF2, 0.48 eV (56%) in RPBE. Of 5 differences over 0.3 eV between those cases, r²SCAN+rVV10 had the right sign in 3, and was off by 0.45 eV (55%) on average. One reference was measured in supercritical CO₂, and one is our slope through two measured rates. No barrier of a metal precursor, or on a nitride, was checked. As a rough test of energies, one molecule's ligand exchanges in r²SCAN+rVV10 released this share of a whole cycle's measured heat, which includes the film's condensation: 72% for Al₂O₃. These checks, and any counts of repeated searches, are from calculations in our DFT code, another code. On our DFT code's structures for 81 cases, VASP's barriers and energies differed from that code's by a mean 0.016 eV in r²SCAN+rVV10 (1.4% of their mean size), by 0.009 eV or less in HSE06-D3(BJ) and RPBE (under 1%), and by 0.031 eV in rev-vdW-DF2 (3%). In the 38 quickest of 64 cases that were repeated whole, r²SCAN+rVV10's values differed by a median 0.013 eV (1%). But three of those searches ended with another path or site, and had values up to fourfold, or 1.5 eV, apart. RPBE has no dispersion term, so can put a state that dispersion binds, as it does a large adsorbed molecule, far too high. The methods' agreement is therefore also counted without it. A value “on a cluster” is a hybrid's on the slab, corrected to the named method on a cluster that is cut from it, and so isn't independent of that hybrid's."], "members": [{"member": "Cl", "r²SCAN+rVV10": 2.03, "CCSD(T) on a cluster": 2.31, "HSE06-D3(BJ)": 2.05, "rev-vdW-DF2": 2.0, "RPBE": 2.14, "ωB97M-V on a cluster": 2.19}, {"member": "NMe₂", "r²SCAN+rVV10": 1.49, "CCSD(T) on a cluster": 1.64, "HSE06-D3(BJ)": 1.5, "rev-vdW-DF2": 1.54, "RPBE": 1.68, "ωB97M-V on a cluster": 1.53}], "agreement": {"margin": 0.03, "all methods but CCSD(T) on a cluster and RPBE and ωB97M-V on a cluster": {"on_each_member's_sign": {"agree": 2, "disagree": 0}, "on_each_pair's_order": {"agree": 1, "disagree": 0}}, "all methods": {"on_each_member's_sign": {"agree": 2, "disagree": 0}, "on_each_pair's_order": {"agree": 1, "disagree": 0}}, "HSE06-D3(BJ) against r²SCAN+rVV10": {"on_each_member's_sign": {"agree": 2, "disagree": 0}, "on_each_pair's_order": {"agree": 1, "disagree": 0}, "mean_difference": 0.015, "mean_absolute_difference_as_percent_of_the_mean_size": 0.9, "mean_absolute_difference_in_changes_between_members_as_percent_of_their_mean_size": 1.9}, "rev-vdW-DF2 against r²SCAN+rVV10": {"on_each_member's_sign": {"agree": 2, "disagree": 0}, "on_each_pair's_order": {"agree": 1, "disagree": 0}, "mean_difference": 0.01, "mean_absolute_difference_as_percent_of_the_mean_size": 2.3, "mean_absolute_difference_in_changes_between_members_as_percent_of_their_mean_size": 14.8}, "CCSD(T) on a cluster against r²SCAN+rVV10": {"on_each_member's_sign": {"agree": 2, "disagree": 0}, "on_each_pair's_order": {"agree": 1, "disagree": 0}, "mean_difference": 0.215, "mean_absolute_difference_as_percent_of_the_mean_size": 12.2, "mean_absolute_difference_in_changes_between_members_as_percent_of_their_mean_size": 24.1}, "RPBE against r²SCAN+rVV10": {"on_each_member's_sign": {"agree": 2, "disagree": 0}, "on_each_pair's_order": {"agree": 1, "disagree": 0}, "mean_difference": 0.15, "mean_absolute_difference_as_percent_of_the_mean_size": 8.5, "mean_absolute_difference_in_changes_between_members_as_percent_of_their_mean_size": 14.8}, "ωB97M-V on a cluster against r²SCAN+rVV10": {"on_each_member's_sign": {"agree": 2, "disagree": 0}, "on_each_pair's_order": {"agree": 1, "disagree": 0}, "mean_difference": 0.1, "mean_absolute_difference_as_percent_of_the_mean_size": 5.7, "mean_absolute_difference_in_changes_between_members_as_percent_of_their_mean_size": 22.2}}}, {"quantity": "the saddle's energy from the gas, in eV", "methods_and_checks": ["Plane-wave PAW DFT on slabs in VASP 6.6.1, with no zero-point terms. A learned potential proposed the structures, r²SCAN+rVV10 converged them, and any other method is a single point on those. This sort of step missed our check against measurements. Against 4 measured apparent activation energies, of silanes with silica's OH and of water with Al–CH₃, with zero-point terms added, r²SCAN+rVV10 was off by 0.27 eV on average (31% of their mean size), and too low in 2. On the same structures the error was 0.26 eV (30%) in HSE06-D3(BJ), 0.28 eV (33%) in rev-vdW-DF2, 0.48 eV (56%) in RPBE. Of 5 differences over 0.3 eV between those cases, r²SCAN+rVV10 had the right sign in 3, and was off by 0.45 eV (55%) on average. One reference was measured in supercritical CO₂, and one is our slope through two measured rates. No barrier of a metal precursor, or on a nitride, was checked. As a rough test of energies, one molecule's ligand exchanges in r²SCAN+rVV10 released this share of a whole cycle's measured heat, which includes the film's condensation: 72% for Al₂O₃. These checks, and any counts of repeated searches, are from calculations in our DFT code, another code. On our DFT code's structures for 81 cases, VASP's barriers and energies differed from that code's by a mean 0.016 eV in r²SCAN+rVV10 (1.4% of their mean size), by 0.009 eV or less in HSE06-D3(BJ) and RPBE (under 1%), and by 0.031 eV in rev-vdW-DF2 (3%). In the 38 quickest of 64 cases that were repeated whole, r²SCAN+rVV10's values differed by a median 0.013 eV (1%). But three of those searches ended with another path or site, and had values up to fourfold, or 1.5 eV, apart. RPBE has no dispersion term, so can put a state that dispersion binds, as it does a large adsorbed molecule, far too high. The methods' agreement is therefore also counted without it. A value “on a cluster” is a hybrid's on the slab, corrected to the named method on a cluster that is cut from it, and so isn't independent of that hybrid's."], "members": [{"member": "Cl", "r²SCAN+rVV10": 1.98, "CCSD(T) on a cluster": 2.24, "HSE06-D3(BJ)": 1.97, "rev-vdW-DF2": 1.95, "RPBE": 2.16, "ωB97M-V on a cluster": 2.12}, {"member": "NMe₂", "r²SCAN+rVV10": 1.41, "CCSD(T) on a cluster": 1.54, "HSE06-D3(BJ)": 1.4, "rev-vdW-DF2": 1.44, "RPBE": 1.68, "ωB97M-V on a cluster": 1.43}], "agreement": {"margin": 0.03, "all methods but CCSD(T) on a cluster and RPBE and ωB97M-V on a cluster": {"on_each_member's_sign": {"agree": 2, "disagree": 0}, "on_each_pair's_order": {"agree": 1, "disagree": 0}}, "all methods": {"on_each_member's_sign": {"agree": 2, "disagree": 0}, "on_each_pair's_order": {"agree": 1, "disagree": 0}}, "HSE06-D3(BJ) against r²SCAN+rVV10": {"on_each_member's_sign": {"agree": 2, "disagree": 0}, "on_each_pair's_order": {"agree": 1, "disagree": 0}, "mean_difference": -0.01, "mean_absolute_difference_as_percent_of_the_mean_size": 0.6, "mean_absolute_difference_in_changes_between_members_as_percent_of_their_mean_size": 0.0}, "rev-vdW-DF2 against r²SCAN+rVV10": {"on_each_member's_sign": {"agree": 2, "disagree": 0}, "on_each_pair's_order": {"agree": 1, "disagree": 0}, "mean_difference": 0.0, "mean_absolute_difference_as_percent_of_the_mean_size": 1.8, "mean_absolute_difference_in_changes_between_members_as_percent_of_their_mean_size": 10.5}, "CCSD(T) on a cluster against r²SCAN+rVV10": {"on_each_member's_sign": {"agree": 2, "disagree": 0}, "on_each_pair's_order": {"agree": 1, "disagree": 0}, "mean_difference": 0.195, "mean_absolute_difference_as_percent_of_the_mean_size": 11.5, "mean_absolute_difference_in_changes_between_members_as_percent_of_their_mean_size": 22.8}, "RPBE against r²SCAN+rVV10": {"on_each_member's_sign": {"agree": 2, "disagree": 0}, "on_each_pair's_order": {"agree": 1, "disagree": 0}, "mean_difference": 0.225, "mean_absolute_difference_as_percent_of_the_mean_size": 13.3, "mean_absolute_difference_in_changes_between_members_as_percent_of_their_mean_size": 15.8}, "ωB97M-V on a cluster against r²SCAN+rVV10": {"on_each_member's_sign": {"agree": 2, "disagree": 0}, "on_each_pair's_order": {"agree": 1, "disagree": 0}, "mean_difference": 0.08, "mean_absolute_difference_as_percent_of_the_mean_size": 4.7, "mean_absolute_difference_in_changes_between_members_as_percent_of_their_mean_size": 21.1}}}, {"quantity": "the adsorption energy, in eV", "methods_and_checks": ["Plane-wave PAW DFT on slabs in VASP 6.6.1, with no zero-point terms. A learned potential proposed the structures, r²SCAN+rVV10 converged them, and any other method is a single point on those. This sort of step missed our check against measurements. Against 4 measured apparent activation energies, of silanes with silica's OH and of water with Al–CH₃, with zero-point terms added, r²SCAN+rVV10 was off by 0.27 eV on average (31% of their mean size), and too low in 2. On the same structures the error was 0.26 eV (30%) in HSE06-D3(BJ), 0.28 eV (33%) in rev-vdW-DF2, 0.48 eV (56%) in RPBE. Of 5 differences over 0.3 eV between those cases, r²SCAN+rVV10 had the right sign in 3, and was off by 0.45 eV (55%) on average. One reference was measured in supercritical CO₂, and one is our slope through two measured rates. No barrier of a metal precursor, or on a nitride, was checked. As a rough test of energies, one molecule's ligand exchanges in r²SCAN+rVV10 released this share of a whole cycle's measured heat, which includes the film's condensation: 72% for Al₂O₃. These checks, and any counts of repeated searches, are from calculations in our DFT code, another code. On our DFT code's structures for 81 cases, VASP's barriers and energies differed from that code's by a mean 0.016 eV in r²SCAN+rVV10 (1.4% of their mean size), by 0.009 eV or less in HSE06-D3(BJ) and RPBE (under 1%), and by 0.031 eV in rev-vdW-DF2 (3%). In the 38 quickest of 64 cases that were repeated whole, r²SCAN+rVV10's values differed by a median 0.013 eV (1%). But three of those searches ended with another path or site, and had values up to fourfold, or 1.5 eV, apart. RPBE has no dispersion term, so can put a state that dispersion binds, as it does a large adsorbed molecule, far too high. The methods' agreement is therefore also counted without it. A value “on a cluster” is a hybrid's on the slab, corrected to the named method on a cluster that is cut from it, and so isn't independent of that hybrid's."], "members": [{"member": "Cl", "r²SCAN+rVV10": -0.05, "CCSD(T) on a cluster": -0.07, "HSE06-D3(BJ)": -0.08, "rev-vdW-DF2": -0.05, "RPBE": 0.02, "ωB97M-V on a cluster": -0.07}, {"member": "NMe₂", "r²SCAN+rVV10": -0.08, "CCSD(T) on a cluster": -0.1, "HSE06-D3(BJ)": -0.1, "rev-vdW-DF2": -0.09, "RPBE": 0.03, "ωB97M-V on a cluster": -0.09}], "agreement": {"margin": 0.03, "all methods but CCSD(T) on a cluster and RPBE and ωB97M-V on a cluster": {"on_each_member's_sign": {"agree": 2, "disagree": 0}, "on_each_pair's_order": {"agree": 0, "disagree": 0, "too_close_to_tell": 1}}, "all methods": {"on_each_member's_sign": {"agree": 0, "disagree": 0, "too_close_to_tell": 2}, "on_each_pair's_order": {"agree": 0, "disagree": 0, "too_close_to_tell": 1}}, "HSE06-D3(BJ) against r²SCAN+rVV10": {"on_each_member's_sign": {"agree": 2, "disagree": 0}, "on_each_pair's_order": {"agree": 0, "disagree": 0, "too_close_to_tell": 1}, "mean_difference": -0.025, "mean_absolute_difference_as_percent_of_the_mean_size": 38.5, "mean_absolute_difference_in_changes_between_members_as_percent_of_their_mean_size": null}, "rev-vdW-DF2 against r²SCAN+rVV10": {"on_each_member's_sign": {"agree": 2, "disagree": 0}, "on_each_pair's_order": {"agree": 0, "disagree": 0, "too_close_to_tell": 1}, "mean_difference": -0.005, "mean_absolute_difference_as_percent_of_the_mean_size": 7.7, "mean_absolute_difference_in_changes_between_members_as_percent_of_their_mean_size": null}, "CCSD(T) on a cluster against r²SCAN+rVV10": {"on_each_member's_sign": {"agree": 2, "disagree": 0}, "on_each_pair's_order": {"agree": 0, "disagree": 0, "too_close_to_tell": 1}, "mean_difference": -0.02, "mean_absolute_difference_as_percent_of_the_mean_size": 30.8, "mean_absolute_difference_in_changes_between_members_as_percent_of_their_mean_size": null}, "RPBE against r²SCAN+rVV10": {"on_each_member's_sign": {"agree": 0, "disagree": 0, "too_close_to_tell": 2}, "on_each_pair's_order": {"agree": 0, "disagree": 0, "too_close_to_tell": 1}, "mean_difference": 0.09, "mean_absolute_difference_as_percent_of_the_mean_size": 138.5, "mean_absolute_difference_in_changes_between_members_as_percent_of_their_mean_size": null}, "ωB97M-V on a cluster against r²SCAN+rVV10": {"on_each_member's_sign": {"agree": 2, "disagree": 0}, "on_each_pair's_order": {"agree": 0, "disagree": 0, "too_close_to_tell": 1}, "mean_difference": -0.015, "mean_absolute_difference_as_percent_of_the_mean_size": 23.1, "mean_absolute_difference_in_changes_between_members_as_percent_of_their_mean_size": null}}}, {"quantity": "the reaction energy, in eV", "methods_and_checks": ["Plane-wave PAW DFT on slabs in VASP 6.6.1, with no zero-point terms. A learned potential proposed the structures, r²SCAN+rVV10 converged them, and any other method is a single point on those. This sort of step missed our check against measurements. Against 4 measured apparent activation energies, of silanes with silica's OH and of water with Al–CH₃, with zero-point terms added, r²SCAN+rVV10 was off by 0.27 eV on average (31% of their mean size), and too low in 2. On the same structures the error was 0.26 eV (30%) in HSE06-D3(BJ), 0.28 eV (33%) in rev-vdW-DF2, 0.48 eV (56%) in RPBE. Of 5 differences over 0.3 eV between those cases, r²SCAN+rVV10 had the right sign in 3, and was off by 0.45 eV (55%) on average. One reference was measured in supercritical CO₂, and one is our slope through two measured rates. No barrier of a metal precursor, or on a nitride, was checked. As a rough test of energies, one molecule's ligand exchanges in r²SCAN+rVV10 released this share of a whole cycle's measured heat, which includes the film's condensation: 72% for Al₂O₃. These checks, and any counts of repeated searches, are from calculations in our DFT code, another code. On our DFT code's structures for 81 cases, VASP's barriers and energies differed from that code's by a mean 0.016 eV in r²SCAN+rVV10 (1.4% of their mean size), by 0.009 eV or less in HSE06-D3(BJ) and RPBE (under 1%), and by 0.031 eV in rev-vdW-DF2 (3%). In the 38 quickest of 64 cases that were repeated whole, r²SCAN+rVV10's values differed by a median 0.013 eV (1%). But three of those searches ended with another path or site, and had values up to fourfold, or 1.5 eV, apart. RPBE has no dispersion term, so can put a state that dispersion binds, as it does a large adsorbed molecule, far too high. The methods' agreement is therefore also counted without it. A value “on a cluster” is a hybrid's on the slab, corrected to the named method on a cluster that is cut from it, and so isn't independent of that hybrid's."], "members": [{"member": "Cl", "r²SCAN+rVV10": 0.98, "HSE06-D3(BJ)": 0.9, "rev-vdW-DF2": 0.94, "RPBE": 0.75}, {"member": "NMe₂", "r²SCAN+rVV10": 0.73, "HSE06-D3(BJ)": 0.64, "rev-vdW-DF2": 0.7, "RPBE": 0.14}], "agreement": {"margin": 0.03, "all methods but RPBE": {"on_each_member's_sign": {"agree": 2, "disagree": 0}, "on_each_pair's_order": {"agree": 1, "disagree": 0}}, "all methods": {"on_each_member's_sign": {"agree": 2, "disagree": 0}, "on_each_pair's_order": {"agree": 1, "disagree": 0}}, "HSE06-D3(BJ) against r²SCAN+rVV10": {"on_each_member's_sign": {"agree": 2, "disagree": 0}, "on_each_pair's_order": {"agree": 1, "disagree": 0}, "mean_difference": -0.085, "mean_absolute_difference_as_percent_of_the_mean_size": 9.9, "mean_absolute_difference_in_changes_between_members_as_percent_of_their_mean_size": 4.0}, "rev-vdW-DF2 against r²SCAN+rVV10": {"on_each_member's_sign": {"agree": 2, "disagree": 0}, "on_each_pair's_order": {"agree": 1, "disagree": 0}, "mean_difference": -0.035, "mean_absolute_difference_as_percent_of_the_mean_size": 4.1, "mean_absolute_difference_in_changes_between_members_as_percent_of_their_mean_size": 4.0}, "RPBE against r²SCAN+rVV10": {"on_each_member's_sign": {"agree": 2, "disagree": 0}, "on_each_pair's_order": {"agree": 1, "disagree": 0}, "mean_difference": -0.41, "mean_absolute_difference_as_percent_of_the_mean_size": 48.0, "mean_absolute_difference_in_changes_between_members_as_percent_of_their_mean_size": 144.0}}}]}